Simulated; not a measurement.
{"formula": "NaBa2OsO6", "space_group": "Fm-3m", "property": "magnetic moments under pressure", "method": {"name": "r²SCAN, from cells of slightly less and more volume with the shape and atoms relaxed, at 0 K", "program": "dft", "known_error": "In our tests of r²SCAN on three strongly magnetic metals, the net moment's fall with pressure was within 12% of the measured one in two of them, but three times too small in YFe₂, and in 29 crystals whose d ln m/d ln V was 1 or more, another meta-GGA found no magnetic order in half, and typically differed by a factor of two in the rest."}, "notes": ["The values leave out spin–orbit coupling.", "The remaining notes are on the crystal's structure and ground state.", "Without a U, r²SCAN can turn an insulating oxide or halide with moments into a metal.", "The magnetic orders were compared without spin–orbit coupling, which is strong on Os, and can change which is lowest.", "r²SCAN can give a metal moments that are too large, or that the real one lacks, and can choose the wrong order."], "caution": "The crystal's structure or ground state is in some doubt; see the notes after the results.", "values": {"log_moment_slope_with_log_volume": 0.07, "hydrostatic_bulk_modulus_GPa": 94.0}, "structure": {"cell": {"a": 8.278}, "sites": [["Na", "4a", 0, 0, 0], ["Ba", "8c", 0.25, 0.25, 0.25], ["Os", "4b", 0.5, 0.5, 0.5], ["O", "24e", 0.2728, 0, 0]], "relaxed_in": "r²SCAN", "starting_structure": "a measured one from the Crystallography Open Database"}, "ground_state": {"method": "r²SCAN", "program": "dft", "energy_above_hull_meV_per_atom": 0, "magnetic_order": "ferromagnetic"}, "notes_on_the_results": {"notes": ["With 2% less and more volume (steps of 0.02 in ln V), and the shape and atoms relaxed, in the same magnetic order, the pressure changes by +1.98 and −1.78 GPa, which is a bulk modulus of 94.0 GPa.", "The integral of the spin density's size, which is 0.10 μB per atom, changes by −0.17% when squeezed and by +0.10% when stretched, so d ln m/d ln V is 0.07. The net moment changes by −0.001 and 0.000 μB per formula unit.", "The remaining notes are on the crystal's structure and ground state.", "The Os ions lie on a symmetry axis and, by a rough count from the net moment, may have their d level partly filled. Uniform strains that split it led to no clearly lower state, but no run started from a Jahn–Teller distortion that alternates from ion to ion. So r²SCAN could have missed a gap that needs such a distortion, or an order of the orbitals or charges."]}, "run_times": {"this_property": ["r²SCAN relaxation in a fixed cell, 3 runs (10 atoms, 9×9×9 k-mesh, spin-polarised): from 11 s to 12 s (both of those: 3 steps) on 16 vCPUs (AMD EPYC), summing to 35 s."]}}